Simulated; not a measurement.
{"formula": "SeO2", "space_group": "P2_12_12_1", "property": "band gap", "method": {"name": "HSE06, without phonons or spin–orbit coupling, but for the values that name the coupling", "program": "dft"}, "notes": ["HSE06's band edges were sought on its k-mesh, at points where the ground state's bands lie at or near their edges, and where its own levels pointed to a narrower gap. So a place that symmetry doesn't fix is usually taken from those bands, and is only rough.", "Coordinates of k are in the reciprocal axes of the conventional cell."], "caution": "The crystal's structure or ground state is in some doubt; see the notes after the results.", "values": {"band_gap_eV": 4.8, "gap_type": "indirect, but nearly direct", "valence_top_at": "near k = (0.21, 0, 0)", "conduction_bottom_at": "near k = (0, 0.27, 0)", "least_direct_gap_eV": 4.81, "least_direct_gap_at": "near k = (0, 0.27, 0)", "band_gap_with_spin_orbit_eV": 4.75}, "structure": {"cell": {"a": 4.285, "b": 4.993, "c": 8.026}, "sites": [["Se", "4a", 0.1718, 0.0676, 0.4024], ["O", "4a", 0.1959, 0.1971, 0.2174], ["O", "4a", 0.2203, 0.6386, 0.0334]], "relaxed_in": "r²SCAN+rVV10", "starting_structure": "a calculated one from the Alexandria database"}, "ground_state": {"method": "r²SCAN+rVV10", "program": "dft", "energy_above_hull_meV_per_atom": 20, "band_gap_eV": 3.81, "magnetic_order": "none"}, "notes_on_the_results": {"notes": ["The gap with spin–orbit coupling is HSE06's, less the 0.05 eV that the coupling takes from the gap in r²SCAN on this structure.", "The remaining notes are on the crystal's structure and ground state.", "The crystal lies 20 meV per atom above another structure of this formula, a measured one (COD 9008418) in space group P4_2/mbc."], "on_the_method": {"known_error": "In our tests on crystals other than halides to which it gave 4 to 6 eV, HSE06 missed 14 measured band gaps by 0.4 eV on average, nearly always too narrow, and 28 edges of absorption by as much, either way."}}, "run_times": {"this_property": ["HSE06 single point with band energies (12 atoms, 32 k-points, bands at 6 k-points): 25 s on 16 vCPUs (AMD EPYC).", "r²SCAN single point, 2 runs (12 atoms): 10 s (72 k-points) and 19 s (224 k-points) on 4 vCPUs (AMD EPYC).", "r²SCAN single point with band energies, 4 runs (12 atoms, 72 k-points): from 9 s (bands at 10 k-points) to 33 s (bands at 89 k-points) on 4 vCPUs (AMD EPYC), summing to 75 s.", "r²SCAN+SOC single point with band energies (12 atoms, 72 k-points, with a search for the band edges over many further k-points): 34 s on 16 vCPUs (AMD EPYC).", "Together these used 23 vCPU-minutes.", "Of these, the runs added for a study of the band edges with spin–orbit coupling (methods run: r²SCAN, r²SCAN+SOC) used 16 vCPU-minutes.", "A calculation may also rest on runs that weren't added for it."]}}